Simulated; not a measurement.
{"step": "cyclo[C(CCH)CCHCHCH]* → cyclo[C(CCH)CCCHCH]* + H*", "face": "Ir(211)", "about": "Part of a network of reactions for the thermal atomic layer deposition of Ir on itself. The slab was cut from the crystal at rev-vdW-DF2's lattice (a = 3.859 Å), and is 8.5 Å thick, with its lowest 50% of atoms held. It has (111) terraces three atoms wide, between (100) steps. In rev-vdW-DF2's tests of this slab with Cl, CO and an adatom, a finer k-mesh than the energies' moved an energy of adsorption by up to 0.008 eV (0.4%), a wider cell (where the site was the same) by 0.009 eV (0.5%), and more held layers by 0.02 eV (1.2%), where the percentages are of those energies' mean size.", "method": "Plane-wave PAW DFT in our DFT code. rev-vdW-DF2 made the structures and vibrations, from starts that learned potentials proposed, and r²SCAN+rVV10, optB88-vdW and RPBE are single points on those structures. optB88-vdW is close kin to rev-vdW-DF2, so their agreement shows little, and RPBE has no dispersion, so it binds large fragments too weakly. A star marks what is adsorbed. Each fragment is alone in its cell on a clean face, where a film that grows is crowded and rough. Energies are electronic, with no zero-point energy unless they say so. The slab is Ir72, with its lowest 36 atoms held, in a cell of 1.09 nm² by 25 Å, with a dipole correction. Its k-mesh is 2×2 shifted for structures and 3×3 shifted for energies, which are extrapolated from a Gaussian smearing of 0.2 eV. Each energy had a search for lower electronic states. rev-vdW-DF2's also tested for a magnet, and the other methods have spin only where it found one. Wavenumbers are with the slab held still, so by the reduced mass the stretch of a bond to one of its atoms is too low, by up to about half where that atom is much the lighter. Reactants and products are each at their lowest found, and apart, from runs that aren't among those timed here. Atoms count as bonded within 1.22 times the sum of their covalent radii plus 0.1 Å, and hollows of different stacking aren't told apart.", "search": "The learned potential PET-MAD began 18 scans and 40 guesses with the bonds half made, and refined the lowest, which it also tried at 24 other places. Another learned potential climbed from 32 copies of the lowest tops. DFT tried 4 of the lowest paths, and a lower one may exist. Moves between sites and conformers are taken to be faster than the step. One calculator jumped between all these structures, which is the likely cause of any warning on its trajectory's energy.", "known_errors": ["Against 15 barriers of small molecules on Ru, Rh, Ir and NiAl, derived from measurements (three are those of functionals that match molecular beams, one of them RPBE), the mean absolute error was 0.41 eV (46% of the mean size) in rev-vdW-DF2, 0.50 (55%) in r²SCAN+rVV10, 0.35 (39%) in optB88-vdW and 0.16 (18%) in RPBE. On average rev-vdW-DF2 put the 7 from the gas 0.56 eV (77%) too low, the 5 splittings on the surface 0.29 eV (31%) too low and the 3 recombinations 0.28 eV (22%) too high. In rev-vdW-DF2, 29 differences between them of over 0.2 eV (0.87 on average) were 58% off, and 86% had the right sign. So rev-vdW-DF2 missed our pass mark (0.2 eV and 25%, with differences under 50% off and 85% right in sign). RPBE met it. Trends between faces are barely tested. No measured case had a halogen, a precursor or a large ligand, or was on Mo or a silicide.", "A random 162 steps were searched again on PET-MAD alone, about three times as hard and from another seed. In rev-vdW-DF2 its top was over 0.1 eV lower (about 14% of a typical barrier) in 24, and that much higher in 11. Only 10 of the lower ones were converged saddles that lead to the products, and those were at most 0.5 eV lower.", "As a test of the program alone, VASP made r²SCAN+rVV10 single points on the same structures for 1099 steps of smaller fragments without spin. Its barriers differed from our DFT code's by a mean 0.004 eV (0.6% of their mean size), and by at most 0.03."], "outcome": "The top is a saddle that was converged on DFT's forces, with a negative curvature along its mode. DFT relaxations from its two sides gave the structures before and after it. Those could stop at 0.05 eV/Å, so either may be a shelf and no true minimum.", "top_above_the_reactants_eV": {"rev-vdW-DF2": 1.27, "r²SCAN+rVV10": 1.48, "optB88-vdW": 1.17, "RPBE": 0.86, "range": "0.62 eV, 52% of their mean size (0.31 eV without RPBE)"}, "reaction_energy_eV": {"rev-vdW-DF2": 0.48, "r²SCAN+rVV10": 0.63, "optB88-vdW": 0.35, "RPBE": -0.04, "range": "0.67 eV, 179% of their mean size (0.28 eV without RPBE)", "signs": "differ, but only by RPBE's"}, "rates": {"about": "By transition-state theory, at kT/h over the highest in free energy of the top and the two sides, with no tunnelling, diffusion or count of equivalent paths. Where two fragments meet, a constant is per site, and is to be multiplied by both coverages. The adsorbate's atoms vibrate harmonically on a rigid slab, with imaginary modes and those under 50 cm⁻¹ raised to that, which understates the entropy of what is loosely bound.", "°C": [200, 300, 400], "forward": {"rev-vdW-DF2_zero_point_change_to_the_top_eV": -0.18, "rev-vdW-DF2_prefactor_over_the_top_at_300_°C_per_s": "4.1e+13", "log10_rate_constant_per_s": {"rev-vdW-DF2": [1.8, 4.0, 5.5], "r²SCAN+rVV10": [-0.4, 2.2, 4.0], "optB88-vdW": [2.9, 4.9, 6.3], "RPBE": [6.2, 7.6, 8.6], "range": [6.6, 5.4, 4.6], "range_without_RPBE": [3.3, 2.7, 2.3]}}, "backward": {"rev-vdW-DF2_zero_point_change_to_the_top_eV": -0.03, "rev-vdW-DF2_prefactor_over_the_top_at_300_°C_per_s": "6.8e+12", "log10_rate_constant_per_s": {"rev-vdW-DF2": [4.5, 6.0, 7.1], "r²SCAN+rVV10": [4.0, 5.6, 6.7], "optB88-vdW": [4.3, 5.9, 6.9], "RPBE": [3.5, 5.2, 6.4], "range": [1.0, 0.8, 0.7], "range_without_RPBE": [0.5, 0.4, 0.4]}}}, "in_rev-vdW-DF2": {"apart": {"cyclo[C(CCH)CCHCHCH]*": "C to 2 Ir (×3); C to 1 Ir (×4)", "cyclo[C(CCH)CCCHCH]*": "C to 2 Ir (×4)", "H*": "H to 2 Ir"}, "along_the_path": {"before": {"eV_against_the_top_on_the_structures_mesh": -0.44, "parting_C6–H7_Å": 1.11, "bonded": "C to 2 Ir (×3); C to 1 Ir (×2)"}, "top": {"eV_against_the_top_on_the_structures_mesh": 0.0, "parting_C6–H7_Å": 1.5, "bonded": "C to 2 Ir (×4); H to 1 Ir; C to 1 Ir"}, "after": {"eV_against_the_top_on_the_structures_mesh": -0.77, "parting_C6–H7_Å": 3.04, "bonded": "C to 2 Ir (×4); H to 2 Ir"}}, "at_the_top": {"bonds_to_the_slab_Å": {"C1–Ir(s)": [2.07, 2.21], "C3–Ir(s)": [2.05, 2.23], "C5–Ir(s)": [2.08, 2.13], "C6–Ir(s)": [2.18, 2.22], "H7–Ir(s)": [1.68], "C8–Ir(s)": [2.47]}, "own_bonds_Å": {"C1–C3": 1.41, "C3–C4": 1.46, "C4–C5": 1.5, "C5–C6": 1.52, "C6–C8": 1.45, "C4–C10": 1.39, "C8–C10": 1.44}, "bader_charge_e": -0.69, "bader_charges_e": {"C1": -0.22, "C3": -0.24, "C4": 0.02, "C5": -0.22, "C6": -0.21, "C8": -0.06, "C10": -0.01}, "work_function_eV": {"clean": 5.53, "with_it": 4.78}, "d_band_centre_of_the_bonded_atoms_when_clean_eV": -2.05, "largest_move_of_a_slab_atom_Å": 0.26, "wavenumbers_cm-1": "841i 88 176 238 286 306 343 368 428 485 523 530 571 627 683 726 745 791 831 876 975 1008 1028 1059 1117 1215 1289 1333 1430 1820 3017 3106 3121", "structure_Å": "C1 0.00 0.00 1.62; H2 0.23 0.31 2.64; C3 -0.23 -1.32 1.18; C4 -0.55 -2.71 1.50; C5 -0.14 -3.77 0.52; C6 -0.68 -5.09 1.04; H7 0.31 -6.16 1.36; C8 -1.50 -4.72 2.18; H9 -1.93 -5.43 2.88; C10 -1.38 -3.31 2.44; H11 -1.91 -2.80 3.25; Ir(s) -0.53 1.36 0.15; Ir(s) 1.53 -0.47 0.10; Ir(s) -0.91 -1.12 -0.74; Ir(s) -1.14 -3.71 -1.36; Ir(s) 1.40 -3.03 -0.66; Ir(s) -0.36 -7.09 0.13; Ir(s) -2.61 -5.45 0.09"}}, "run_times": ["a search for a fragment's poses with the learned potential PET-MAD (83 atoms): 969 s on 16 vCPUs (AMD EPYC).", "a search for a step's saddles with the learned potential PET-MAD (83 atoms): 914 s on 16 vCPUs (Intel Xeon).", "rev-vdW-DF2 search for a saddle and its ends in our DFT code, with the learned potential PET-MAD choosing the steps, 2 runs (83 atoms): 491 to 1,272 s each on 16 vCPUs (AMD EPYC, Intel Xeon).", "rev-vdW-DF2 relaxation of a slab in our DFT code (72 atoms): 37 s on 16 vCPUs (AMD EPYC).", "rev-vdW-DF2 single point on a slab in our DFT code, with a search for lower electronic states, 3 runs (72 to 83 atoms): 23 to 314 s each on 16 vCPUs (AMD EPYC).", "r²SCAN+rVV10 single point on a slab in our DFT code, with a search for lower electronic states, 2 runs (72 to 83 atoms): 120 to 166 s each on 16 vCPUs (AMD EPYC).", "optB88-vdW single point on a slab in our DFT code, with a search for lower electronic states, 2 runs (72 to 83 atoms): 48 to 97 s each on 16 vCPUs (AMD EPYC).", "RPBE single point on a slab in our DFT code, with a search for lower electronic states, 2 runs (72 to 83 atoms): 37 to 213 s each on 16 vCPUs (AMD EPYC, Intel Xeon).", "searches for saddles and their ends with a learned potential, and not DFT (83 atoms): 40 s on one shared H100.", "rev-vdW-DF2 force constants of an adsorbate by finite differences in our DFT code, 2 runs (83 atoms): 580 to 661 s each on 16 vCPUs (AMD EPYC)."]}